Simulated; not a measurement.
{"formula": "Na6SnO5", "space_group": "I4mm", "property": "orbital make-up of the electronic states", "method": {"name": "r²SCAN, with Löwdin's projections of the states", "program": "our DFT code", "known_error": "In our tests on 61 crystals, our DFT code and VASP agreed within 0.05 eV on a centre and 1 point on a share nine times in ten, but another choice of orbitals often changes a share by 10 to 60% of itself, and typically moves a centre by 0.1 eV, or by 0.3 for an early metal's d and 0.7 for a metal's p."}, "notes": ["Our DFT code projects the states on free atoms' orbitals, made orthogonal by Löwdin's method, and our own script averages over energy, so counts and shares are approximate.", "A shell's centre is the mean energy of the middle 80% of its filled states, over all its element's atoms, and its marks are the means around their 10% and 90% points. Its count includes its share of the bonds, so a formally empty shell has one too.", "What a shell has below the lowest energy that is counted, as in the 2s bands of N, O and F, is left out, so its count can be short.", "Energies are from the valence-band top, and states are counted down to −12 eV, or −17 for Sn 5s. A shell may have gaps between its marks, so its centre is a mean and needn't be a level. Weight in a distant band can pull a mark far out, and the centre too.", "The shares of the highest filled and the lowest empty state are means over any states that are degenerate with them. Those within 0.3 eV can differ, since a flatter band nearby can outweigh that state.", "These states are calculated without spin–orbit coupling, which would split Sn 5p.", "The remaining notes are on the crystal's structure and ground state.", "The gap of an oxide of Zn, Cd, In or tetravalent Sn in r²SCAN is often half the real one."], "caution": "Some of these results are doubtful; see the notes after them.", "structure": {"cell": {"a": 7.58, "c": 5.452}, "sites": [["Na", "4b", 0, 0.5, 0], ["Na", "8c", 0.1988, 0.1988, 0.1088], ["Sn", "2a", 0, 0, 0.6665], ["O", "2a", 0, 0, 0.2992], ["O", "8d", 0.2648, 0, 0.7621]], "relaxed_in": "r²SCAN", "starting_structure": "a calculated one, made by putting other elements into a structure from the Materials Project or the Crystallography Open Database and relaxing it with the learned potential PET-OMat"}, "values": {"filled_shells": {"Sn 5s": {"electrons_per_atom": 0.7, "centre_eV": -5.39, "lower_mark_eV": -5.5, "upper_mark_eV": -5.2}, "Sn 5p": {"electrons_per_atom": 1.0, "centre_eV": -2.82, "lower_mark_eV": -3.1, "upper_mark_eV": -2.4}, "O 2p": {"electrons_per_atom": 5.3, "centre_eV": -1.33, "lower_mark_eV": -3.2, "upper_mark_eV": -0.4}}, "shares_within_0.3_eV_of_the_valence_band_top_percent": {"O 2p": 98, "the rest": 2}, "shares_within_0.3_eV_of_the_conduction_band_bottom_percent": {"O 2p": 11, "Sn 5s": 7, "the rest": 81}, "shares_of_the_highest_filled_state_percent": {"O 2p": 99, "the rest": 1}, "shares_of_the_lowest_empty_state_percent": {"O 2p": 7, "Sn 5s": 7, "the rest": 86}}, "ground_state": {"method": "r²SCAN", "program": "our DFT code", "energy_above_hull_meV_per_atom": 10, "magnetic_order": "none"}, "notes_on_the_results": {"notes": ["The rest of the states lies in shells that aren't named, such as most elements' outer s, or in no orbital, as between the atoms. At the conduction-band bottom it is so large that the named shells are a poor description. Most metals' empty p shells aren't projected on, so their neighbours' counts and shares take in part of that weight."]}, "run_times": {"this_property": ["Our DFT code, r²SCAN single point with density of states (12 atoms, 6×6×6 k-mesh, 13×13×13 k-mesh for the density of states): 20 s on 16 vCPUs (Intel Xeon)."]}}